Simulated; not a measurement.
{"formula": "Ca2FeAuN", "space_group": "P4/mmm", "property": "electric field gradients and quadrupole couplings", "method": {"name": "r²SCAN", "program": "dft", "known_error": "In our tests on 74 crystals, none a known magnet or with a U, 83 quadrupole couplings lay typically 10% from the measured ones, but small ones can be far off, and in four salts with nearly degenerate d orbitals Fe's Mössbauer splittings were mostly 1.6 to 3 times too large."}, "notes": ["Spin–orbit coupling is left out, which can move the gradients at and beside Au. In our tests it moved some heavy elements' by next to nothing, and Bi's in Bi₂Se₃ by over half.", "The gradients are those of the magnetic state, whose order, uneven filling of the orbitals or slight distortion can give a site a gradient or an asymmetry that the structure's symmetry forbids.", "The remaining notes are on the crystal's structure and ground state.", "r²SCAN can give a metal moments that are too large, or that the real one lacks, and can choose the wrong order.", "r²SCAN puts the magnetic metals Cr, Fe and Co too low in energy beside many of their compounds, so this crystal's energy above the hull may be too high."], "caution": "Some of these results are doubtful; see the notes after them.", "structure": {"cell": {"a": 5.023, "c": 3.654}, "sites": [["Ca", "2e", 0, 0.5, 0.5], ["Fe", "1a", 0, 0, 0], ["Au", "1c", 0.5, 0.5, 0], ["N", "1b", 0, 0, 0.5]], "relaxed_in": "r²SCAN", "starting_structure": "a calculated one from the Alexandria database"}, "values": {"sites": null}, "ground_state": {"method": "r²SCAN", "program": "dft", "energy_above_hull_meV_per_atom": 52, "magnetic_order": "antiferromagnetic"}, "notes_on_the_results": {"notes": ["The gradients are for atoms at rest. Vzz is the tensor's principal value of largest size, in 10²¹ V/m², and η its asymmetry. C_Q is the size of eQVzz/h, for ¹⁹⁷Au, which has spin 3/2 and Q = +547 mb (Stone, IAEA, INDC(NDS)-0833, 2021). None is given as a value, since a gradient at Au didn't settle.", "The gradient at Au didn't settle, since its Vzz of about −1.76 changes by 0.90 on a coarser mesh of k-points.", "Vzz at other sites: Ca −4.86, Fe −9.95, N −1.47.", "At another element's site that isn't called unsure, a coarser mesh of k-points may change the gradient by up to a quarter, or by 0.04 × 10²¹ V/m² where it is small."]}, "run_times": {"this_property": ["r²SCAN single point with electric field gradients, 2 runs (10 atoms, spin-polarised, 800 eV cutoff): 21 s (10×10×10 k-mesh) and 75 s (13×13×13 k-mesh) on 16 vCPUs."]}}